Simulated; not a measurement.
{"formula": "Bi2CdHfO6", "space_group": "R3", "property": "band gap", "method": {"name": "HSE06, without phonons or spin–orbit coupling, but for the values that name the coupling", "program": "dft", "known_error": "In our tests on 56 compounds of Tl, Pb or Bi, HSE06 without spin–orbit coupling missed the measured gap by 0.5 eV on average, and was usually too wide."}, "notes": ["HSE06's band edges were sought on its k-mesh, at points where the ground state's bands lie at or near their edges, and where its own levels pointed to a narrower gap. So a place that symmetry doesn't fix is usually taken from those bands, and is only rough.", "The change that spin–orbit coupling makes to the gap is from HSE06 made self-consistent with it.", "In our tests on 16 gaps under 4 eV, HSE06 with the coupling was 0.2 eV narrower than measured on average, and it can be 1 eV narrower in an ionic crystal.", "Coordinates of k are in the reciprocal axes of the conventional cell."], "structure": {"cell": {"a": 5.886, "c": 14.72}, "sites": [["Bi", "3a", 0, 0, 0], ["Bi", "3a", 0, 0, 0.4991], ["Cd", "3a", 0, 0, 0.2213], ["Hf", "3a", 0, 0, 0.7117], ["O", "9b", 0.0844, 0.3459, 0.7703], ["O", "9b", 0.0867, 0.6987, 0.2749]], "relaxed_in": "r²SCAN", "starting_structure": "a calculated one from the Alexandria database"}, "values": {"band_gap_eV": 4.14, "gap_type": "indirect", "valence_top_at": "near k = (0.19, 0.18, 1.4)", "conduction_bottom_at": "zone-boundary point k = (0, 0.5, 1)", "least_direct_gap_eV": 4.32, "least_direct_gap_at": "zone-boundary point k = (0, 0.5, 1)", "band_gap_with_spin_orbit_eV": 3.64, "least_direct_gap_with_spin_orbit_eV": 3.77}, "ground_state": {"method": "r²SCAN", "program": "dft", "energy_above_hull_meV_per_atom": 44, "band_gap_eV": 3.41, "band_gap_with_spin_orbit_eV": 2.94, "magnetic_order": "none"}, "run_times": {"this_property": ["HSE06 single point with band energies, 2 runs (10 atoms): 10 s (3×3×3 k-mesh, bands at 4 k-points) and 34 s (50 k-points, bands at 5 k-points) on 16 vCPUs.", "HSE06+SOC single point with band energies (10 atoms, 3×3×3 k-mesh, bands at 4 k-points): 2.2 min on 16 vCPUs (Intel Xeon).", "Together these used 46 vCPU-minutes."]}}